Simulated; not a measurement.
{"property": "binding energies and charge levels of a defect pair", "host": "monoclinic HfO₂", "formula": "HfO2", "space_group": "P2_1/c", "defect": "Y on a site of Hf next to an interstitial H", "symbol": "Y_Hf–H_i", "method": "The defects' values and the gaps are calculated by DFT, and not measured. The main ones are the hybrid HSE06's, with PBE0's and r²SCAN's beside them where those were obtained. The program is the DFT code, a plane-wave PAW code, at 420 eV, with one mean-value k-point in each supercell. In every functional the cell is held at r²SCAN's lattice, and the host's sites and the distances between them are r²SCAN's. At each charge r²SCAN relaxed many starts in the small cell (sites, bonds made or broken, spins and random moves), and the best of those in the main cell. HSE06 then relaxed the best few at the charges that might be stable, with further starts where a carrier might settle on one atom. PBE0, whose gap is wider, relaxed HSE06's lowest states again. Charged cells have Kumagai and Oba's correction (Phys. Rev. B 89, 195205), by our own code, with the static permittivity. Band edges are the perfect crystal's in the same functional, a hybrid's from a coarse mesh plus r²SCAN's change to a fine one, and they aren't shifted to the measured gap. As a check of the size, r²SCAN's lowest structures were relaxed again in the large cell. There is no spin–orbit coupling, dispersion term or vibrational energy. Each run's spin is collinear and fixed. Open shells with no net spin were tried only on dangling bonds in a covalent crystal, or where some moments had turned over by themselves. Holes on separate anions were mostly tried only with parallel spins, so their net spin is undecided.", "known_error": "Against 60 measured levels of pairs, most of them in Si and none a deep one in an oxide, this method's HSE06 missed by 0.09 eV on average and by at most 0.42, so close levels or spins may be in the wrong order, and 14 of the 60 came out metastable or at or beyond a band's edge. Against 18 measured binding energies HSE06 missed by 0.21 eV on average and by at most 0.74, nearly always binding too strongly. Other functionals' values weren't checked against measurements. Levels in wide-gap oxides and nitrides are probably less sure, since they move with the share of exact exchange. The large cell moved about 95% of r²SCAN's levels and bindings by 0.09 eV or less, though it tends to move a layered host's further. Searching 61 defects again, with three times the random moves, found a lower state in HSE06 for 5 of them, by 0.2 to 0.5 eV, and at 7 of 183 stable charges.", "definitions": "The two parts are nearest neighbours of their kinds of site, and an interstitial lies beside its partner or on an atom beside it. A binding energy is the separate parts' energy less the pair's, so it's positive where they attract. At a fixed charge the parts share it in the cheapest way that their counted states allow, which may leave a hole (h⁺) or an electron (e⁻) to the crystal. At a given Fermi level each has its own stable charge, and electrons come and go at that level. A neutral defect is the lowest of its neutral state and its charged ones with their carriers given to the crystal, at the band's edge or self-trapped. Each charge has the lowest sites, shape and spin that were found for it, so a level may join states on unlike sites. Levels are thermodynamic. Stable charges, structures and unlabelled values are HSE06's. A level at or just beyond an edge is of a localised state, and may lie inside the real gap, above all where HSE06's is too narrow. Another functional's values are for the same charges, from its own valence band, and may lie outside its own gap. They're left out where no such state was obtained in it, or its lowest isn't counted. A state isn't counted if a carrier has over 30% of its weight spread on the far half of the atoms, so shallow, hydrogen-like levels are missing, and such a donor or acceptor shows as charged across the gap. Nor is one in which the host breaks down at an extreme charge, by joining its anions with more holes than the parts bring or by further atoms leaving their sites, though most that have a milder charge's shape do count, as do most pairs with v_O at +2. Such states weren't searched in full. A state's energy is its cell's less the perfect cell's, with its electrons exchanged at the valence band's top and no reservoir for its atoms. Its nearest atoms are in Å from its middle. An atom's moment is the spin in its share of the cell, which can be a neighbour's dangling bond's. A small v is a vacancy.", "notes_with_values_in_HSE06_unless_they_name_another_method": ["Some of these results are doubtful; see the notes after them."], "band_gap_eV": {"HSE06": 5.69, "PBE0": 6.45, "r2SCAN": 4.59}, "binding_energies": {"at_fixed_charge": [{"reaction": "Y_Hf(0) + H_i(+1) → Y_Hf–H_i(+1)", "binding_eV": {"HSE06": 0.2, "PBE0": 0.21}}, {"reaction": "Y_Hf(-1) + H_i(+1) → Y_Hf–H_i(0)", "binding_eV": {"HSE06": 0.4, "PBE0": 0.4, "r2SCAN": 0.39, "r2SCAN_in_the_large_cell": 0.4}}, {"reaction": "Y_Hf(-1) + H_i(-1) → Y_Hf–H_i(-2)", "binding_eV": {"HSE06": -0.08, "PBE0": -0.08, "r2SCAN": -0.07, "r2SCAN_in_the_large_cell": -0.07}}], "by_fermi_level_in_HSE06": [{"fermi_level": "the host's own trapped hole's", "reaction": "Y_Hf(+1) + H_i(+1) + e⁻ → Y_Hf–H_i(+1)", "doubt": "Undecided, since in HSE06 it would move by -0.9 eV with the rearranged states that aren't counted.", "binding_eV": {"HSE06": 0.06}}, {"fermi_level": "mid-gap", "reaction": "Y_Hf(-1) + H_i(+1) → Y_Hf–H_i(0)", "binding_eV": {"HSE06": 0.4}}, {"fermi_level": "the conduction band's bottom", "reaction": "Y_Hf(-1) + H_i(-1) → Y_Hf–H_i(-2)", "binding_eV": {"HSE06": -0.08}}], "between_neutral_defects_in_HSE06": {"binding_eV": {"HSE06": 5.37}, "with_their_carriers_in_the_crystal": []}}, "stable_charges_in_HSE06": [1, 0, -2], "charge_transition_levels": [{"transition": "(+1/0)", "above_valence_band_eV": {"HSE06": 0.27, "PBE0": 0.65}, "below_conduction_band_in_HSE06_eV": 5.42}, {"transition": "(0/-2)", "above_valence_band_eV": {"HSE06": 4.29, "PBE0": 4.68, "r2SCAN": 3.48, "r2SCAN_in_the_large_cell": 3.48}, "below_conduction_band_in_HSE06_eV": 1.39}], "levels_of_metastable_charges_between": [{"transition": "(0/-1)", "above_valence_band_eV": {"HSE06": 5.58, "r2SCAN": 4.73}, "below_conduction_band_in_HSE06_eV": 0.11}, {"transition": "(-1/-2)", "above_valence_band_eV": {"HSE06": 3.01, "r2SCAN": 2.22}, "below_conduction_band_in_HSE06_eV": 2.67}], "parts_alone": {"Y_Hf": {"stable_charges_in_HSE06": [1, 0, -1], "charge_transition_levels": [{"transition": "(+1/0)", "above_valence_band_eV": {"HSE06": 0.25, "PBE0": 0.63}, "below_conduction_band_in_HSE06_eV": 5.44}, {"transition": "(0/-1)", "above_valence_band_eV": {"HSE06": 0.47, "PBE0": 0.85}, "below_conduction_band_in_HSE06_eV": 5.22}]}, "H_i": {"stable_charges_in_HSE06": [1, -1], "charge_transition_levels": [{"transition": "(+1/-1)", "above_valence_band_eV": {"HSE06": 4.05, "PBE0": 4.44, "r2SCAN": 3.25, "r2SCAN_in_the_large_cell": 3.24}, "below_conduction_band_in_HSE06_eV": 1.63}], "levels_of_metastable_charges_between": [{"transition": "(+1/0)", "above_valence_band_eV": {"HSE06": 5.44, "r2SCAN": 4.51}, "below_conduction_band_in_HSE06_eV": 0.25}, {"transition": "(0/-1)", "above_valence_band_eV": {"HSE06": 2.67, "r2SCAN": 1.98}, "below_conduction_band_in_HSE06_eV": 3.02}]}}, "states": [{"method": "HSE06", "charge": 1, "stable_for_fermi_levels_eV": [0.0, 0.27], "net_spin_μB": 1, "structure": "One H lies between the sites, with 1 O at 0.97 Å. One Y lies on a 7-fold site of Hf, with 7 O at 2.16 to 2.39 Å and 1 H at 2.76 Å. Those two atoms are 2.76 Å apart. Its largest moments, in μB, are 0.80 on O.", "energy_eV": {"HSE06": 11855.033}, "of_which_Kumagai_Oba_correction_eV": 0.029, "nearest_atoms": ["H -0.38 -1.33 0.04", "Y 0.38 1.33 -0.04", "O -0.76 -0.55 0.47", "O -1.38 -2.90 -0.33", "O -1.52 2.27 -0.38", "O 1.09 2.77 1.43", "O 0.98 -2.52 1.34", "O 1.50 2.80 -1.30", "O 1.93 0.03 -1.14", "O 1.48 0.12 1.63", "Hf -2.70 -1.45 0.37", "O -0.48 0.51 -2.10", "O 1.42 -2.46 -1.26", "Hf -0.06 -1.01 2.60", "O -1.83 -2.03 2.25", "Hf 0.36 -4.02 -0.07", "Hf 2.58 -1.38 0.37"], "next_state_found": {"method": "HSE06", "higher_by_eV": {"HSE06": 0.06}, "net_spin_μB": 1, "structure": "One H lies between the sites, with 1 O at 0.97 Å. One Y lies on a 7-fold site of Hf, with 7 O at 2.15 to 2.34 Å and 1 H at 2.67 Å. Those two atoms are 2.67 Å apart. Its largest moments, in μB, are 0.73 on O and 0.15 on O."}}, {"method": "HSE06", "charge": 0, "stable_for_fermi_levels_eV": [0.27, 4.29], "net_spin_μB": 0, "structure": "One H lies between the sites, with 1 O at 0.97 Å. One Y lies on a 7-fold site of Hf, with 7 O at 2.15 to 2.35 Å and 1 H at 2.71 Å. Those two atoms are 2.71 Å apart.", "energy_eV": {"HSE06": 11855.304}, "of_which_Kumagai_Oba_correction_eV": 0, "nearest_atoms": ["H -0.40 -1.29 0.06", "Y 0.40 1.29 -0.06", "O -0.78 -0.55 0.55", "O -1.38 -2.88 -0.32", "O -1.51 2.25 -0.33", "O 1.08 2.76 1.44", "O 1.52 2.82 -1.28", "O 0.98 -2.52 1.37", "O -0.42 0.52 -2.04", "O 2.00 0.03 -1.09", "Hf -2.71 -1.46 0.40", "O 1.48 0.11 1.65", "O 1.40 -2.44 -1.24", "Hf -0.06 -1.01 2.63", "O -1.84 -2.05 2.29", "Hf 0.35 -4.02 -0.05", "Hf 2.57 -1.38 0.39"], "next_state_found": {"method": "HSE06", "higher_by_eV": {"HSE06": 0.04}, "net_spin_μB": 0, "structure": "One Y lies on a 7-fold site of Hf, with 7 O at 2.16 to 2.35 Å. One H lies between the sites, with 1 O at 0.97 Å. Those two atoms are 2.96 Å apart."}}, {"method": "HSE06", "charge": -1, "stable_for_fermi_levels_eV": null, "net_spin_μB": 1, "structure": "One H lies between the sites, with 1 O at 0.98 Å. One Y lies on a 7-fold site of Hf, with 7 O at 2.15 to 2.34 Å and 1 H at 2.73 Å. Those two atoms are 2.73 Å apart. Its largest moments, in μB, are 0.30 on Hf.", "energy_eV": {"HSE06": 11860.881}, "of_which_Kumagai_Oba_correction_eV": 0.127}, {"method": "HSE06", "charge": -2, "stable_for_fermi_levels_eV": [4.29, 5.69], "net_spin_μB": 0, "structure": "One Y lies on a 7-fold site of Hf, with 7 O at 2.17 to 2.37 Å. One H lies between the sites, with 2 Hf at 1.98 to 2.03 Å and 4 O at 2.22 to 2.23 Å. Those two atoms are 2.89 Å apart.", "energy_eV": {"HSE06": 11863.893}, "of_which_Kumagai_Oba_correction_eV": 0.459, "nearest_atoms": ["Y 1.33 0.23 -0.52", "H -1.33 -0.23 0.52", "Hf -1.93 -0.16 2.41", "Hf -1.50 -2.19 -0.02", "O 0.18 1.92 0.21", "O -0.20 -1.18 -1.14", "O -2.70 1.40 1.13", "O -3.28 -1.24 0.93", "O -0.86 -1.86 1.98", "O 2.05 -1.28 0.98", "O 0.56 0.99 -2.50", "O 2.99 1.45 -1.56", "O 2.56 -1.33 -1.77", "O 2.54 1.37 1.17", "Hf -3.73 0.28 -0.50", "O -2.17 1.40 -1.49", "O -0.21 0.90 2.76", "O -2.70 -1.22 -1.71"], "next_state_found": {"method": "HSE06", "higher_by_eV": {"HSE06": 0.03}, "net_spin_μB": 0, "structure": "One H lies between the sites, with 2 Hf at 1.96 to 2.05 Å, 4 O at 2.11 to 2.35 Å and 1 Y at 2.32 Å. One Y lies on a 7-fold site of Hf, with 7 O at 2.15 to 2.42 Å and 1 H at 2.32 Å. Those two atoms are 2.32 Å apart."}}], "search": {"charges_tried": [-4, -3, -2, -1, 0, 1, 2], "r2SCAN_relaxations_in_the_small_cell": 363, "r2SCAN_relaxations_in_the_main_cell": 26, "HSE06_relaxations": 21}, "host_crystal": {"lattice": "relaxed in r²SCAN", "primitive_cell_Å": ["5.1140 0.0000 -0.0063", "0.0000 5.1815 0.0000", "-0.8642 0.0000 5.2243"], "atoms_Å": ["Hf 0.8923 0.2168 1.5230", "Hf 3.3574 4.9648 3.6950", "Hf 3.7896 2.8075 1.0828", "Hf 0.4602 2.3740 4.1351", "O -0.1845 3.8465 2.7241", "O 4.4343 1.3350 2.4938", "O 4.0022 1.2557 5.1060", "O 0.2476 3.9258 0.1120", "O 1.6318 0.8613 3.4243", "O 2.6180 4.3202 1.7937", "O 2.1859 3.4521 4.4058", "O 2.0639 1.7294 0.8121"], "static_permittivity_in_r2SCAN_xx_yy_zz": [19.8, 18.3, 15.0], "supercells": {"small": {"atoms": 96, "nearest_image_Å": 10.6}, "main": {"atoms": 144, "nearest_image_Å": 12.4, "matrix": [[-1, 2, -1], [1, 2, 1], [2, -1, -1]], "k_point": [0.23, -0.23, -0.208]}, "large": {"atoms": 288, "nearest_image_Å": 15.9}}}, "notes_on_the_results": {"notes_with_values_in_HSE06_unless_they_name_another_method": ["Y_Hf(+1) has a state in which atoms of the host have joined or left their sites to take the further holes, which isn't counted. It would lie under the less positive charges for a Fermi level below 0.79 eV. The state that is given lies 0.87 eV above it.", "Y_Hf(+2) has a state in which atoms of the host have joined or left their sites to take the further holes, which isn't counted. It would lie under the less positive charges for a Fermi level below 0.56 eV.", "In HSE06 the host traps a hole by itself, 0.10 eV from the band's edge, so a further one that a defect holds no more than 0.05 eV deeper isn't counted."]}, "run_times": ["search of many r²SCAN relaxations, four at a time, in the small cell, 10 runs (96 to 97 atoms): 1,977 to 3,396 s each on 16 vCPUs (AMD EPYC).", "r²SCAN relaxation, in the main cell, 27 runs: 75 to 341 s each on 8 vCPUs (AMD EPYC).", "HSE06 band edges, in the primitive cell (12 atoms): 17 s on 32 vCPUs (AMD EPYC).", "r²SCAN band edges, in the primitive cell, 2 runs (12 atoms): 8 to 42 s each on 32 vCPUs (AMD EPYC).", "HSE06 relaxation, in the main cell, 22 runs: 7 to 42 s each on one H100.", "r²SCAN relaxation, in the large cell: 94 s on 32 vCPUs (AMD EPYC).", "r²SCAN relaxation, in the large cell, 2 runs: 7 s each on one H100.", "PBE0 relaxation, in the main cell, 5 runs: 6 to 32 s each on one H100.", "PBE0 band edges, in the primitive cell (12 atoms): 15 s on 32 vCPUs (AMD EPYC)."]}